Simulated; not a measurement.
{"formula": "Ca2YCu4Ge4", "space_group": "Immm", "property": "plasma frequency and Fermi velocity", "method": {"name": "r²SCAN", "program": "The DFT code and BoltzTraP2 26.3.1", "known_error": "In our tests on 28 metals, its plasma frequencies missed the measured ones by 13% in the median and were mostly too high, most of all in the magnets Fe and FeSn, at 1.7 and 2.6 times the measured."}, "notes": ["BoltzTraP2 interpolated the bands from 454 irreducible k-points. The sums over the Fermi surface are at 300 K, without spin–orbit coupling. The plasma frequency is Drude's, unscreened. All electrons are taken to have one mean free path λ, which isn't calculated. Correlations that make electrons heavier are left out."], "values": {"plasma_frequency_eV": 3.74, "rms_fermi_velocity_1e5_m_per_s": 4.87, "resistivity_times_mean_free_path_1e-16_ohm_m2": 18.5, "lowest_plasma_frequency_eV": 2.99, "highest_plasma_frequency_eV": 4.2, "resistivity_times_mean_free_path_along_best_axis_1e-16_ohm_m2": 15.0, "resistivity_times_mean_free_path_along_worst_axis_1e-16_ohm_m2": 25.0}, "structure": {"cell": {"a": 4.232, "b": 6.669, "c": 13.858}, "sites": [["Ca", "4i", 0, 0, 0.3715], ["Y", "2b", 0, 0.5, 0.5], ["Cu", "8l", 0, 0.1866, 0.1696], ["Ge", "4g", 0, 0.3093, 0], ["Ge", "4j", 0.5, 0, 0.2182]], "relaxed_in": "r²SCAN", "starting_structure": "a calculated one, made by putting other elements into a structure from the Materials Project or the Crystallography Open Database and relaxing it with the learned potential PET-OMat"}, "ground_state": {"method": "r²SCAN", "program": "dft", "energy_above_hull_meV_per_atom": 30, "magnetic_order": "none"}, "notes_on_the_results": {"notes": ["The plasma frequency is 4.20 eV along a, 3.90 along c and 2.99 along b, with a root mean square of 3.74. On their own k-mesh, these sums have 0.40 states per eV and atom at the Fermi level.", "The resistivity times λ is 15.0 × 10⁻¹⁶ Ω m² along a, 17.9 along c and 25.0 along b, with a harmonic mean of 18.5."]}, "run_times": {"this_property": ["r²SCAN single point with band energies, 5 runs (11 atoms, 243 k-points): from 12 s (bands at 77 k-points) to 23 s (bands at 320 k-points) on 16 vCPUs (AMD EPYC), summing to 94 s.", "BoltzTraP2, band interpolation and Boltzmann transport, 3 runs (11 atoms, 5 bands): from 5 s (77 irreducible k-points) to 6 s (454 irreducible k-points) on 4 vCPUs (AMD EPYC), summing to 16 s.", "Together these used 26 vCPU-minutes."]}}